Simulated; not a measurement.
{"formula": "CdGaBrCl4", "space_group": "C2/m", "property": "spin–orbit splittings at the band edges", "method": {"name": "r²SCAN with spin–orbit coupling", "program": "dft", "known_error": "In our tests on 11 semiconductors with no atom heavier than tellurium, r²SCAN's split-off energies were typically 5% under the measured ones (in Carrier and Wei, arXiv:cond-mat/0403409), while its gaps are usually too narrow, and its spin splittings have had only one test against measurement (Sakano et al., arXiv:1205.3005)."}, "notes": ["The bands, and so the gap, were made self-consistent with spin–orbit coupling, with no atom moved.", "The crystal has an inversion, which with time reversal keeps every level twofold, so no band's spins are split.", "Coordinates of k are in the reciprocal axes of the conventional cell.", "The remaining notes are on the crystal's structure and ground state.", "The gap of a halide in r²SCAN+rVV10 is typically 25 to 35% too narrow, by our tests."], "values": {"r²SCAN_gap_without_the_coupling_eV": 3.48, "r²SCAN_gap_with_the_coupling_eV": 3.47, "valence_top_at": "zone-boundary point k = (1, 0, 0)", "conduction_bottom_at": "Γ", "valence_spin_splitting_meV": 0, "valence_spin_splitting_coefficient_α_eV_Å": 0, "conduction_spin_splitting_meV": 0, "conduction_spin_splitting_coefficient_α_eV_Å": 0}, "structure": {"cell": {"a": 14.489, "b": 7.182, "c": 9.155, "beta": 94.97}, "sites": [["Cd", "4i", 0.1052, 0, 0.0966], ["Ga", "4i", 0.3615, 0, 0.7192], ["Br", "4i", 0.0597, 0, 0.8131], ["Cl", "4i", 0.3287, 0, 0.4892], ["Cl", "4i", 0.5027, 0, 0.8051], ["Cl", "8j", 0.2138, 0.2606, 0.1812]], "relaxed_in": "r²SCAN+rVV10", "starting_structure": "a calculated one from the Alexandria database"}, "ground_state": {"method": "r²SCAN+rVV10", "program": "dft", "energy_above_hull_meV_per_atom": 94, "magnetic_order": "none"}, "notes_on_the_results": {"notes": ["Without the coupling, neither edge is a threefold level that lies clear of the other bands, so no split-off energy is given."]}, "run_times": {"this_property": ["r²SCAN single point (14 atoms, 24 k-points): 17 s on 4 vCPUs (AMD EPYC).", "r²SCAN single point (14 atoms, 96 k-points): 14 s on 16 vCPUs (Intel Xeon).", "r²SCAN single point with band energies, 2 runs (14 atoms, 24 k-points): 11 s (bands at 27 k-points) and 18 s (bands at 64 k-points) on 16 vCPUs (Intel Xeon).", "r²SCAN+SOC single point with band energies (14 atoms, 24 k-points, with a search for the band edges over many further k-points): 30 s on 16 vCPUs (Intel Xeon).", "Together these used 21 vCPU-minutes."]}}